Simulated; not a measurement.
{"formula": "FePtAl", "space_group": "Cmcm", "property": "magnetocrystalline anisotropy and orbital moments", "method": {"name": "r²SCAN with spin–orbit coupling, in the projected form, by second variation, summed by tetrahedra", "program": "dft", "known_error": "On 20 ferromagnetic metals in our tests, given their measured structures and orders, it had the measured easy direction for 16 and the anisotropy constant within a factor of two for 10, but another order can reverse its sign. r²SCAN has no unique form for spins that can tilt. On 60 random magnets with small cells, in the DFT code but with smearing, older PAW data and coarser k-meshes, the spin–orbit part in its multicollinear form, which we trust less, differed from the projected form's by a median of 21%, and had the other sign for 6. In the projected form, second variation came within 10% of self-consistent runs for 56 of the 58 of those that had both."}, "notes": ["The anisotropy field is 2K/M, the magnetic hardness is √(K/μ₀M²), and the bound on the energy product is for a coercivity as large as that field.", "With so heavy an element, second variation can be a third off a self-consistent result.", "The anisotropy is for 0 K, and includes the dipolar energy. We haven't tested the orbital moments against measurements.", "The remaining notes are on the crystal's structure and ground state.", "r²SCAN puts the magnetic metals Cr, Fe and Co too low in energy beside many of their compounds, so one that has been made can seem unstable, most of all where that element is among its competing phases.", "r²SCAN can give a metal moments that are too large, or that the real one lacks, and can choose the wrong order."], "structure": {"cell": {"a": 3.305, "b": 12.567, "c": 3.943}, "sites": [["Fe", "4c", 0, 0.2494, 0.25], ["Pt", "4c", 0, 0.9177, 0.25], ["Al", "4c", 0, 0.5879, 0.25]], "relaxed_in": "r²SCAN", "starting_structure": "a calculated one from the Alexandria database"}, "values": {"anisotropy_constant_MJ_per_m3": 3.99, "anisotropy_energy_meV_per_magnetic_atom": 1.0, "easy_axis": "b", "hard_axis": "c", "direction_is_clear_of_the_k_point_error": true, "anisotropy_field_T": 12, "magnetic_hardness_parameter": 2.75, "bound_on_the_energy_product_kJ_per_m3": 132, "spin_magnetisation_T": 0.81, "orbital_moments_μB": {"spins along b": {"Fe": 0.056, "Pt": 0.016, "Al": 0.0}, "spins along a": {"Fe": 0.056, "Pt": 0.027, "Al": -0.006}}}, "ground_state": {"method": "r²SCAN", "program": "dft", "energy_above_hull_meV_per_atom": 84, "magnetic_order": "ferromagnetic"}, "notes_on_the_results": {"notes": ["Spin–orbit coupling is added to the collinear state by second variation. In r²SCAN the spin moments within atomic spheres are Fe 2.96, Pt 0.10, Al −0.06 μB.", "The easiest direction is b. Spins along a cost 1.02 meV per magnetic atom more, and along c, the hardest, 1.16. The barrier between the first two is K = 3.99 MJ/m³, to within about 0.31 from the k-points and how they are summed.", "In meV per magnetic atom, the energy along a less that along b is made of +0.97 from spin–orbit coupling in second variation with smearing, +0.16 from removing the smearing and −0.10 from the dipolar fields between the atoms (without a sample's shape). Half the change in each element's spin–orbit energy is Fe −0.04, Pt +0.98, Al +0.00. That splits what two elements cause together equally between them, and would add up to the first part if second order were exact.", "Orbital moments are means over a site's atoms, projected on orthogonalised (Löwdin) atomic orbitals, in second variation, and positive where parallel to the atom's spin.", "The dipolar part is summed over the spin density of the run without spin–orbit coupling. It leaves out each atom's field on itself, taking an atom to be all the points that lie nearest to it.", "In its projected form, r²SCAN sees the spin density only along the direction that is being tested, so a tilt of the spins away from that direction has no exchange field.", "The finest k-mesh has 15,552 points. The directions' energies are summed on it by tetrahedra, which have no smearing but converge more slowly with the k-mesh. The density, the spin and orbital moments and the elements' shares have a Gaussian smearing of 0.1 eV. The PAW data and the cutoff, of 627 eV, are the defaults of the DFT code."]}, "run_times": {"this_property": ["r²SCAN single point (6 atoms, 576 k-points, spin-polarised): 50 s on 4 vCPUs (Intel Xeon).", "NumPy and SciPy, dipolar sum over the spin density: 6 s on 4 vCPUs (Intel Xeon).", "r²SCAN single point with force-theorem magnetic anisotropy, continued from the converged state, 2 runs (6 atoms, 576 k-points, spin-polarised): 6.6 min (4,608-point k-mesh for the non-self-consistent bands) and 15 min (15,552-point k-mesh for the non-self-consistent bands) on 4 vCPUs (Intel Xeon).", "Together these used 88 vCPU-minutes."]}}